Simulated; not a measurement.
{"formula": "Al2SeSBr2", "space_group": "Cm", "property": "spin–orbit splittings at the band edges", "method": {"name": "r²SCAN with spin–orbit coupling", "program": "dft", "known_error": "In our tests on 11 semiconductors with no atom heavier than tellurium, r²SCAN's split-off energies were typically 5% under the measured ones (in Carrier and Wei, arXiv:cond-mat/0403409), while its gaps are usually too narrow, and its spin splittings have had only one test against measurement (Sakano et al., arXiv:1205.3005)."}, "notes": ["The bands, and so the gap, were made self-consistent with spin–orbit coupling, with no atom moved.", "Coordinates of k are in the reciprocal axes of the conventional cell.", "The remaining notes are on the crystal's structure and ground state.", "The gap in r²SCAN+rVV10 is typically 20 to 30% too narrow, by our tests."], "values": {"r²SCAN_gap_without_the_coupling_eV": 3.61, "r²SCAN_gap_with_the_coupling_eV": 3.5, "valence_top_at": "near k = (0.01, 0.01, 0)", "conduction_bottom_at": "near k = (0.31, 0, 0.05)", "valence_spin_splitting_meV": 6, "valence_spin_splitting_coefficient_α_eV_Å": 0.17, "conduction_spin_splitting_meV": 0}, "structure": {"cell": {"a": 14.276, "b": 3.752, "c": 6.77, "beta": 116.49}, "sites": [["Al", "2a", 0, 0, 0], ["Al", "2a", 0.3518, 0, 0.0945], ["Se", "2a", 0.5429, 0, 0.2484], ["S", "2a", 0.8193, 0, 0.8733], ["Br", "2a", 0.0603, 0, 0.7437], ["Br", "2a", 0.2901, 0, 0.3484]], "relaxed_in": "r²SCAN+rVV10", "starting_structure": "a calculated one from the Open Quantum Materials Database"}, "ground_state": {"method": "r²SCAN+rVV10", "program": "dft", "energy_above_hull_meV_per_atom": 17, "magnetic_order": "none"}, "notes_on_the_results": {"notes": ["Without the coupling, the valence edge at Γ has three levels within 198 meV. With it, the second pair of levels there lies 230 meV lower than the first, and the third 308 meV lower. The closest fit to one threefold level has a split-off energy of 139 meV. That doesn't count as a value, since the fit misses one of the levels by 64 meV.", "Without the coupling, the conduction edge isn't a threefold level that lies clear of the other bands, so it gets no split-off energy.", "Spins at the valence edge: the band's two branches lie 5.9 meV apart. The edge lies 0.018 Å⁻¹ from Γ, where time reversal makes them meet, and under 1 meV higher than the band there. Near Γ they part by 2αk, with a linear coefficient α of 0.17 eV Å along [0 1 0] and next to nothing across it. The spins keep mostly to one axis, roughly along [1 0 −3]. Their component along it makes up 100% of their squared length, with each direction of k weighted by its splitting squared. Rashba's pattern makes up 54% of the spins' squared length, with the same weights.", "Spins at the conduction edge: the band's two branches lie within 1 meV of each other. The edge lies 0.179 Å⁻¹ from Γ, where time reversal makes them meet, and 2.0 meV lower than the band there. That is more than the splitting, so the edge has been moved by something else, and no linear coefficient describes it."]}, "run_times": {"this_property": ["r²SCAN single point, 2 runs (6 atoms): 9 s (60 k-points) and 12 s (240 k-points) on 4 vCPUs (Intel Xeon).", "r²SCAN single point with band energies, 3 runs (6 atoms, 60 k-points): from 7 s (bands at 11 k-points) to 14 s (bands at 112 k-points) on 4 vCPUs (Intel Xeon), summing to 30 s.", "r²SCAN+SOC single point with band energies (6 atoms, 60 k-points, with a search for the band edges over many further k-points): 28 s on 16 vCPUs (Intel Xeon).", "Together these used 11 vCPU-minutes."]}}